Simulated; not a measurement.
{"formula": "Mg2SiO4", "space_group": "Fd-3m", "property": "surface energy and band edges", "of": {"face": "(1 1 1)", "termination": "half a plane of Mg, with 4 O at 1.20 Å beneath it as cut"}, "method": {"name": "r²SCAN on a slab, with HSE06 for the band edges that are marked so", "program": "dft", "known_error": "In our tests on ten faces, ionisation energies were on average 0.4 eV off in HSE06 and 0.8 in r²SCAN, and up to 1.1 and 1.7 too low (MgO), and seven faces' affinities 0.3 and 0.4 eV off on average, and up to 0.9 and 1.2; the surface energy is untested."}, "notes": ["The band edges are the crystal's own, and leave out the face's states in the gap.", "The cut leaves half of one plane on each side, and a face that ends in a whole plane can have very different values.", "The cut breaks 32.0 Mg–O (2.06 Å) bonds per nm², for the two new faces together.", "The slab is bare and stoichiometric. A learned potential (PET-OMat) chose its cut and starting positions, from which r²SCAN relaxed it, with its middle held. A reconstruction may have been missed.", "The remaining notes are on the crystal's structure and ground state.", "A real form can lie above another if it is made at high pressure or temperature. DFT can also misrank two forms, as r²SCAN puts rutile above anatase, and hcp Co above bcc.", "The gap in r²SCAN is typically 20 to 30% too narrow, by our tests."], "caution": "Some of these results are doubtful; see the notes after them.", "structure": {"origin_choice": 2, "cell": {"a": 8.061}, "sites": [["Mg", "16c", 0, 0, 0], ["Si", "8b", 0.375, 0.375, 0.375], ["O", "32e", 0.2558, 0.2558, 0.2558]], "relaxed_in": "r²SCAN", "starting_structure": "a calculated one from the Materials Project", "slab": {"atoms": 140, "thickness_A": 23.3, "surface_cell": {"a": 5.7, "b": 9.87, "gamma": 90.0}}}, "values": {"surface_energy_J_per_m2": 2.08, "ionisation_energy_eV": 4.54, "electron_affinity_eV": -1.42, "ionisation_energy_hse06_eV": 5.3, "electron_affinity_hse06_eV": -1.69, "gap_at_face_eV": 3.01, "filled_surface_states_above_valence_top_eV": 0.24, "empty_surface_states_below_conduction_bottom_eV": 2.72, "tensile_surface_stress_averaged_over_directions_N_per_m": -4.6, "outer_atoms_move_out_from_slab_middle_A": {"Mg": {"least": -0.83, "greatest": -0.29}}}, "ground_state": {"method": "r²SCAN", "program": "dft", "energy_above_hull_meV_per_atom": 55, "magnetic_order": "none"}, "notes_on_the_results": {"notes": ["Relaxing moves Mg atoms by up to 1.1 Å, so the values are of a face that has rearranged, and may no longer end as it was cut.", "The lowest of the face's empty states lies only 1.29 eV under the vacuum level, and so may reach well outside the face.", "The remaining notes are on the crystal's structure and ground state.", "The crystal lies 55 meV per atom above another structure of this formula, a measured one (COD 9014297) in space group Pnma."]}, "run_times": {"this_property": ["The learned potential PET-OMat, first guess at the structure, which DFT may not use (14 atoms): 13 s on 4 vCPUs (AMD EPYC).", "The learned potential PET-OMat, screening and relaxations of candidate slabs, 3 runs (at most 128 atoms): from 2.6 min (1 face) to 9.8 min (8 faces) on 16 vCPUs, summing to 15 min.", "r²SCAN relaxation in a fixed cell, 6 runs (cell with vacuum): from 15 s (42 atoms, 9 k-points, 5 steps) to 74 s (140 atoms, 6 k-points, 6 steps) on 16 vCPUs (AMD EPYC), summing to 3.6 min.", "r²SCAN single point, 6 runs: from 8 s (14 atoms, 108 k-points) to 50 s (42 atoms, 16 k-points, cell with vacuum) on 4 vCPUs (AMD EPYC), summing to 2.8 min.", "r²SCAN single point, 6 runs (cell with vacuum): from 26 s (84 atoms, 6 k-points) to 72 s (140 atoms, 12 k-points) on 16 vCPUs (AMD EPYC), summing to 3.7 min.", "r²SCAN single point with band energies, 3 runs (cell with vacuum): from 62 s (70 atoms, 16 k-points, bands at 28 k-points) to 2.5 min (140 atoms, 12 k-points, bands at 18 k-points) on 16 vCPUs (AMD EPYC), summing to 5.2 min.", "r²SCAN single point with band energies (14 atoms, 4×4×4 k-mesh, bands at 1 k-point): 5 s on 4 vCPUs (AMD EPYC).", "HSE06 single point with band energies (14 atoms, 4×4×4 k-mesh, bands at 1 k-point): 7 s on 16 vCPUs (AMD EPYC).", "HSE06 single point, 3 runs (cell with vacuum): from 3.1 min (42 atoms, 9 k-points) to 21 min (84 atoms, 6 k-points) on 16 vCPUs (AMD EPYC), summing to 31 min.", "Together these used 16 vCPU-hours.", "These runs were for 3 cuts of its faces together."]}}